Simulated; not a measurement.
{"formula": "Sc2WO6", "space_group": "P321", "property": "dielectric response", "method": {"name": "r²SCAN perturbation theory, at 0 K", "program": "dft", "known_error": "In our tests against measurements, in r²SCAN, electronic permittivities under 5, in transition metals' compounds, were typically 10% off (4 crystals), and static ones from 20 to 40 were 16% off (20, mostly measured at room temperature)."}, "notes": ["The indices and the reflectance, at normal incidence, hold well below the gap and above the vibrations, and the polarisability is by Clausius and Mossotti's relation. A single permittivity is a mean over directions, and the single index and the reflectance follow from the mean electronic permittivity. The principal indices are listed lowest first, and the birefringence is their spread.", "Tensors have x along a and y in the plane of a and b, and a Born tensor is that of the atom at its site's listed position, with a row for each direction of the field. An element's sites are numbered in the structure's order.", "The listed frequencies are harmonic, at Γ and transverse, with each degenerate set given once. Stability away from Γ wasn't calculated.", "The static permittivity is for a cell that keeps its shape, so it leaves out any part from a piezoelectric strain.", "The values leave out spin–orbit coupling.", "The remaining notes are on the crystal's structure and ground state.", "In a wide-gap oxide of Ti, V, Nb, Ta, Mo or W, the gap in r²SCAN is typically 0 to 15% below the measured edge of absorption, by our tests."], "caution": "Some of these results are doubtful; see the notes after them.", "structure": {"cell": {"a": 8.737, "c": 4.773}, "sites": [["Sc", "3e", 0.3665, 0, 0], ["Sc", "3f", 0.7027, 0, 0.5], ["W", "1a", 0, 0, 0], ["W", "2d", "1/3", "2/3", 0.4995], ["O", "6g", 0.0891, 0.2094, 0.2226], ["O", "6g", 0.1245, 0.5805, 0.2746], ["O", "6g", 0.2229, 0.4568, 0.7248]], "relaxed_in": "r²SCAN", "starting_structure": "a guess, made by putting other elements into another crystal's structure, and relaxing or resizing it with learned potentials"}, "values": {"static_permittivity": 27.9, "electronic_permittivity": 4.89, "ionic_permittivity": 23.0, "refractive_index": 2.21, "principal_refractive_indices": [2.154, 2.24, 2.24], "birefringence": 0.086, "reflectance_below_the_gap": 0.142, "electronic_polarisability_Å3_per_formula_unit": 14.2, "static_permittivity_tensor": [[31.1, 0, 0], [0, 31.1, 0], [0, 0, 21.4]], "electronic_permittivity_tensor": [[5.02, 0, 0], [0, 5.02, 0], [0, 0, 4.64]], "born_charges_e": [{"site": "Sc1", "mean": 4.49, "tensor": [[4.31, 0, 0], [0, 4.49, -0.09], [0, 0.59, 4.67]]}, {"site": "Sc2", "mean": 4.13, "tensor": [[4.53, 0, 0], [0, 4.41, -0.03], [0, 0.81, 3.44]]}, {"site": "W1", "mean": 7.53, "tensor": [[7.83, 0, 0], [0, 7.83, 0], [0, 0, 6.93]]}, {"site": "W2", "mean": 7.61, "tensor": [[8.08, -0.28, 0], [0.28, 8.08, 0], [0, 0, 6.66]]}, {"site": "O1", "mean": -2.7, "tensor": [[-2.12, 0.25, -0.69], [0.12, -3.43, -1.18], [-0.62, -1.18, -2.54]]}, {"site": "O2", "mean": -2.72, "tensor": [[-3.31, -0.53, -0.76], [-0.57, -2.35, -1.18], [-0.74, -1.17, -2.49]]}, {"site": "O3", "mean": -2.68, "tensor": [[-2.1, 0.28, 0.71], [-0.02, -3.55, 1.07], [0.76, 1.2, -2.4]]}], "infrared_active_frequencies_cm-1": [67, 92, 104, 146, 171, 178, 193, 199, 229, 237, 243, 253, 277, 278, 284, 301, 309, 310, 319, 321, 338, 370, 391, 401, 420, 431, 436, 448, 490, 503, 542, 542, 553, 574, 602, 615, 640, 702, 717, 829], "permittivity_that_each_adds": [0.64, 0.0, 0.99, 0.03, 0.15, 0.33, 2.19, 0.71, 0.33, 1.13, 2.62, 0.38, 4.64, 1.76, 0.62, 0.19, 0.4, 0.14, 0.05, 0.3, 0.94, 0.05, 1.5, 0.96, 0.02, 0.04, 0.0, 0.25, 0.03, 0.26, 0.41, 0.03, 0.39, 0.38, 0.01, 0.06, 0.01, 0.03, 0.0, 0.0], "other_optical_frequencies_cm-1": [112, 168, 261, 304, 348, 401, 411, 503, 540, 599, 822, 850], "highest_polar_longitudinal_frequency_cm-1": 831}, "ground_state": {"method": "r²SCAN", "program": "dft", "energy_above_hull_meV_per_atom": 0, "magnetic_order": "none"}, "notes_on_the_results": {"notes": ["The k-mesh may be coarse for the vibrations. It wasn't refined further, since a small error in their forces would change the static permittivity by under 4%.", "Of the 23.0 that the ions add to the mean permittivity, 4.64 comes from the vibration at 277 cm⁻¹ (kinetic energy 71% O, 19% Sc and 10% W), 2.62 from that at 243 cm⁻¹ (51% Sc and 47% O) and 2.19 from that at 193 cm⁻¹ (50% Sc and 48% O). The lowest vibration that adds 0.1 or more is at 67 cm⁻¹ (74% W and 23% Sc), and adds 0.64. The polar vibrations' mean frequency, weighted by what each adds and taken over inverse squares, is 207 cm⁻¹.", "The lowest optical vibration's kinetic energy is 74% W and 23% Sc, and the highest one's 97% O."]}, "run_times": {"this_property": ["r²SCAN DFPT Γ-point phonons, permittivity and Born charges with their ground state (27 atoms, 36 k-points, further k-points of its own for the field's response): 2.0 min on 16 vCPUs (AMD EPYC)."]}}